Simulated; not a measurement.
{"formula": "KCaNiCl6", "space_group": "C2", "property": "refractive index and optical absorption", "method": {"name": "r²SCAN+U+rVV10 by independent particles, moved to HSE06's gap, without excitons, local fields, phonons or spin–orbit coupling", "program": "dft", "known_error": "We have no test on magnets, and in our tests on 54 other crystals with direct gaps over 1.2 eV, it missed the refractive index measured below the gap by 3% on average."}, "notes": ["HSE06 can hold up moments and open a false gap in a compound that is really a metal, as many with one d electron or a mixed valence are.", "The onsets share the error of HSE06's gap. In our tests on 44 magnetic insulators of 3d metals, HSE06 missed the measured gap, mostly an edge of absorption, by 0.7 eV on average, and was usually too wide.", "The remaining notes are on the crystal's structure and ground state.", "In our tests on five chlorides and bromides, the gap in r²SCAN with a U was up to 1.5 eV too narrow.", "r²SCAN+U+rVV10 can choose the wrong magnetic order, or give one to a crystal that really has none."], "caution": "Some of these results are doubtful; see the notes after them.", "structure": {"cell": {"a": 6.862, "b": 10.889, "c": 6.626, "beta": 92.76}, "sites": [["K", "2a", 0, 0, 0], ["Ca", "2b", 0, 0.6807, 0.5], ["Ni", "2b", 0, 0.3298, 0.5], ["Cl", "4c", 0.1407, 0.4761, 0.6983], ["Cl", "4c", 0.1558, 0.1865, 0.6937], ["Cl", "4c", 0.225, 0.8234, 0.7359]], "relaxed_in": "r²SCAN+U+rVV10 (U = 2.4 eV on Ni)", "starting_structure": "a calculated one from the Alexandria database"}, "values": {"refractive_index_at_long_wavelengths": 1.9, "electronic_permittivity": 3.6, "refractive_index_at_589_nm": 1.64, "refractive_index_at_589_nm_by_polarisation": {"at 15° from a": 1.58, "along b": 1.59, "at 12° from c": 1.76}, "birefringence_at_long_wavelengths": 0.348, "birefringence_at_589_nm": 0.176, "abbe_number": null, "onset_of_direct_absorption_at_1_per_μm_eV": 1.6, "onset_above_band_gap_eV": 0.01, "onset_of_direct_absorption_at_10_per_μm_eV": 1.76, "direct_absorption_at_589_nm_per_μm": 6.9, "efficiency_of_an_ideal_solar_cell_0.5_μm_thick_by_direct_absorption_percent": 28.2}, "ground_state": {"method": "r²SCAN+U+rVV10", "program": "dft", "energy_above_hull_meV_per_atom": 136, "magnetic_order": "antiferromagnetic"}, "notes_on_the_results": {"notes": ["Every transition is moved up by 1.03 eV, which makes the least direct gap 1.60 eV, as in HSE06. That is also its band gap, to within 0.02 eV.", "The transition across r²SCAN+U+rVV10's least direct gap is forbidden or nearly so: its Kane energy 2|p|²/m is under 0.01 eV. The first transition at that point whose mean Kane energy is 1 eV or more lies 2.61 eV higher.", "The polarisations' onsets lie close together: their spread, from where one reaches 1 per μm to where all do, is 0.01 eV.", "Up to 9 eV, the mean ε₂, smoothed by 0.1 eV, has peaks of 3.0 at 1.9 eV, 1.2 at 2.7 eV, 5.5 at 4.2 eV and 2.9 at 6.2 eV.", "Light of 589 nm lies above the direct gap, so the index there is the real part of a complex one, which we haven't tested and which can change fast with the wavelength. The mean index doesn't rise from 656 nm to 486, where it is 2.20 and 1.78, so it has no Abbe number.", "Sunlight (AM1.5G) offers 25.9 mA/cm² above the band gap of 1.59 eV, of which a film 500 nm thick on a mirror, with no reflection at its front, absorbs 23.8. With only the radiative loss of a perfect absorber with that gap, a film's efficiency would be 28.2%. That is as uncertain as the absorption near the edge.", "The shift exceeds the gap that it corrects, so the strength of the absorption near the edge is uncertain. Where that absorption is strong, the index is uncertain too, even at long wavelengths. In a magnet one shift for all transitions is crude, and those within an ion's own shell, which colour many such crystals, are missing."]}, "run_times": {"this_property": ["HSE06 single point with band energies (18 atoms, 18 k-points, bands at 6 k-points, spin-polarised): 95 s on 16 vCPUs (Intel Xeon).", "r²SCAN+U+rVV10 single point with independent-particle optics (18 atoms, 96 k-points, 188 bands, k·p interpolation between the k-points, spin-polarised): 2.3 min on 16 vCPUs (Intel Xeon).", "r²SCAN+U+rVV10 single point with independent-particle optics (18 atoms, 96 k-points, 1 k-point for the optics, 48 empty bands, spin-polarised): 2.4 min on 16 vCPUs (Intel Xeon).", "Together these used 1.7 vCPU-hours."]}}